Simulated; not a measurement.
{"formula": "BaPtAs", "space_group": "P-6m2", "property": "electric field gradients and quadrupole couplings", "method": {"name": "r²SCAN+rVV10", "program": "dft", "known_error": "In our tests on 74 crystals, 83 quadrupole couplings of various elements lay typically 10% from the measured ones, and within 25% four times in five, though small ones can be far off."}, "notes": ["The gradients are for atoms at rest. Vzz is the tensor's principal value of largest size. A coupling is the size of eQVzz/h, for the isotope's tabulated quadrupole moment Q (Stone, IAEA, INDC(NDS)-0833, 2021).", "Spin–orbit coupling is left out, which can move the gradients at and beside Pt. In our tests it moved some heavy elements' by next to nothing, and Bi's in Bi₂Se₃ by over half."], "caution": "Some of these results are doubtful; see the notes after them.", "values": {"sites": {"Ba": {"Vzz_1e21_V_per_m2": -9.35, "asymmetry": 0.0, "isotope": "137Ba", "quadrupole_coupling_size_MHz": 53.3, "highest_NQR_line_MHz": 26.7}, "Pt": {"Vzz_1e21_V_per_m2": null}, "As": {"Vzz_1e21_V_per_m2": -12.7, "asymmetry": 0.0, "Vzz_axis": "along c", "isotope": "75As", "quadrupole_coupling_size_MHz": 95.4, "highest_NQR_line_MHz": 47.7}}}, "structure": {"cell": {"a": 4.314, "c": 4.774}, "sites": [["Ba", "1a", 0, 0, 0], ["Pt", "1d", "1/3", "2/3", 0.5], ["As", "1f", "2/3", "1/3", 0.5]], "relaxed_in": "r²SCAN+rVV10", "starting_structure": "a calculated one from the Alexandria database"}, "ground_state": {"method": "r²SCAN+rVV10", "program": "dft", "energy_above_hull_meV_per_atom": 23, "magnetic_order": "none"}, "notes_on_the_results": {"notes": ["In 10²¹ V/m², Vzz comes out as +23.4 (asymmetry 0.00) at Pt. That isn't given as a value, since it's what is left of large parts that cancel, on which our codes have disagreed.", "By Löwdin's projections, As's p orbital along the axis of Vzz holds 1.37 electrons, and the two across it 1.17 each on average. These counts move charge from anions to cations, so they compare only between sites with like neighbours, and to about 0.03 electron. In our tests an imbalance of under 0.2 electron followed the gradient poorly.", "At Ba, a coarser mesh of k-points may change the gradient by up to a quarter, or by 0.04 × 10²¹ V/m² where it is small.", "The remaining notes are on the crystal's structure and ground state.", "The crystal lies 23 meV per atom above another structure of this formula, one from the Materials Project in space group P2_13.", "Spin–orbit coupling takes the ground state's density of states at the Fermi level from 0.55 to 0.68 per eV per atom."]}, "run_times": {"this_property": ["r²SCAN+rVV10 single point with electric field gradients (3 atoms, 16,224 k-points): 21 s on 16 vCPUs (AMD EPYC).", "r²SCAN+rVV10 single point with electric field gradients (3 atoms, 6,137 k-points): 27 s on 4 vCPUs (AMD EPYC).", "r²SCAN+rVV10 single point (3 atoms, 3,584 k-points): 26 s on 4 vCPUs (AMD EPYC).", "Together these used 9.1 vCPU-minutes."]}}